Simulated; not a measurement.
{"formula": "Bi2NiMnO6", "space_group": "R3", "property": "orbital make-up of the electronic states", "method": {"name": "r²SCAN+U (U = 2.4 eV on Ni and 1.7 eV on Mn), with Löwdin's projections of the states", "program": "our DFT code", "known_error": "In our tests on eleven compounds of Cr to Ni, VASP's U, which acts on other orbitals than our DFT code's, gave the d states 1 to 9 points more of the valence edge, in one made the lowest empty state another band's, and moved the d states' centre up by up to 0.4 eV and the anion's p down by up to 0.6 in the five where those were compared, while another choice of orbitals often changes a share by 10 to 60% of itself."}, "notes": ["Our DFT code projects the states on free atoms' orbitals, made orthogonal by Löwdin's method, and our own script averages over energy, so counts and shares are approximate.", "A shell's centre is the mean energy of the middle 80% of its filled states, over all its element's atoms, and its marks are the means around their 10% and 90% points. Its count includes its share of the bonds, so a formally empty shell has one too.", "What a shell has below the lowest energy that is counted, as in the 2s bands of N, O and F, is left out, so its count can be short.", "Energies are from the valence-band top, and states are counted down to −12 eV, or −17 for Bi 6s. A shell may have gaps between its marks, so its centre is a mean and needn't be a level. Weight in a distant band can pull a mark far out, and the centre too.", "The U lowers the filled states of the shell that it acts on and raises the empty ones, so these figures depend on its size.", "The shares of the highest filled and the lowest empty state are means over any states that are degenerate with them. Those within 0.3 eV can differ, since a flatter band nearby can outweigh that state.", "The rest of the states lies in shells that aren't named, such as most elements' outer s, or in no orbital, as between the atoms. Most metals' empty p shells aren't projected on, so their neighbours' counts and shares take in part of that weight.", "These states are calculated without spin–orbit coupling, which would split Bi 6p.", "The remaining notes are on the crystal's structure and ground state.", "In our tests on oxides, the gap in r²SCAN with a U missed measured ones by 0.5 eV on average, and was about as often too wide as too narrow.", "r²SCAN+U can choose the wrong magnetic order, or give one to a crystal that really has none."], "caution": "The crystal's structure or ground state is in some doubt; see the notes after the results.", "structure": {"cell": {"a": 5.507, "c": 13.533}, "sites": [["Bi", "3a", 0, 0, 0], ["Bi", "3a", 0, 0, 0.4987], ["Ni", "3a", 0, 0, 0.2246], ["Mn", "3a", 0, 0, 0.7196], ["O", "9b", 0.1052, 0.336, 0.7921], ["O", "9b", 0.1132, 0.7511, 0.2964]], "relaxed_in": "r²SCAN+U (U = 2.4 eV on Ni and 1.7 eV on Mn)", "starting_structure": "a calculated one from the Open Quantum Materials Database"}, "values": {"filled_shells": {"Bi 6s": {"electrons_per_atom": 1.8, "centre_eV": -8.52, "lower_mark_eV": -10.1, "upper_mark_eV": -1.2}, "Bi 6p": {"electrons_per_atom": 1.3, "centre_eV": -3.86, "lower_mark_eV": -5.9, "upper_mark_eV": -1.5}, "Ni 3d": {"electrons_per_atom": 8.2, "centre_eV": -3.08, "lower_mark_eV": -5.6, "upper_mark_eV": -1.1}, "Mn 3d": {"electrons_per_atom": 4.8, "centre_eV": -4.19, "lower_mark_eV": -6.1, "upper_mark_eV": -1.6}, "O 2p": {"electrons_per_atom": 5.0, "centre_eV": -3.01, "lower_mark_eV": -5.8, "upper_mark_eV": -0.8}}, "shares_within_0.3_eV_of_the_valence_band_top_percent": {"O 2p": 74, "Bi 6s": 10, "Ni 3d": 7, "Mn 3d": 5, "Bi 6p": 2, "the rest": 2}, "shares_within_0.3_eV_of_the_conduction_band_bottom_percent": {"Mn 3d": 49, "O 2p": 30, "Bi 6p": 5, "Ni 3d": 1, "Bi 6s": 1, "the rest": 15}, "shares_of_the_highest_filled_state_percent": {"O 2p": 77, "Bi 6s": 12, "Ni 3d": 4, "Mn 3d": 4, "Bi 6p": 2, "the rest": 1}, "shares_of_the_lowest_empty_state_percent": {"Mn 3d": 50, "O 2p": 24, "Bi 6p": 8, "Ni 3d": 1, "the rest": 18}, "other_spins_edge_below_the_valence_band_top_eV": 0.09, "other_spins_edge_above_the_conduction_band_bottom_eV": 1.41, "top_and_bottom_have_opposite_spins": false}, "ground_state": {"method": "r²SCAN+U", "program": "our DFT code", "energy_above_hull_meV_per_atom": 17, "magnetic_order": "ferromagnetic"}, "notes_on_the_results": {"notes": ["The remaining notes are on the crystal's structure and ground state.", "The gap depends on the magnetic order: on the k-points of the final runs in r²SCAN+U, an order with opposed spins at +17.9 meV per Ni or Mn atom has a gap about 0.3 eV wider than the given order's."]}, "run_times": {"this_property": ["Our DFT code, r²SCAN+U single point with density of states (10 atoms, 6×6×6 k-mesh, 13×13×13 k-mesh for the density of states, spin-polarised): 63 s on 16 vCPUs (AMD EPYC)."]}}